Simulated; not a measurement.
{"formula": "MgCd2Te3", "space_group": "Cc", "property": "point defect", "of": {"defect": "Te vacancy", "site": ["Te", "4a", 0.3715, 0.0836, 0.1244]}, "method": {"name": "r²SCAN+rVV10 supercell at one k-point, searched from several starting structures in PBEsol, corrected for its size, and set against HSE06's band edges", "program": "VASP 6.6.1, with our DFT code for the band edges and the permittivity, and pydefect 0.10.1 for the correction", "known_error": "Seven anion vacancies' levels were 0.6 eV from measured ones on average; formation energies were 0.5 eV off for Schottky and Frenkel pairs, nearly all in halides, and a like calculation of neutral oxygen vacancies was 0.8 eV off."}, "notes": ["Charges from +2 to −4 were calculated, in a supercell of 48 atoms whose images lie 12.1 Å apart. There, at one mean-value k-point, away from Γ, VASP relaxed 21 defect structures with PBEsol, and then, with r²SCAN+rVV10, the best at each charge that the defect held. A relaxation stops, often at its first step in the second functional, once it is predicted to gain under 4 meV more in the first or 8 meV in the second, and that gain is counted. One that runs out of steps may have up to 50 meV left. The size correction (after Kumagai and Oba) uses a static permittivity of 9.1 to 9.2 by axis. Of three sites it is on the one that is lowest at a charge of +2, by 0.01 and 0.16 eV in PBEsol. Its other charges were started only there, and on another site its levels may differ.", "The remaining notes are on the crystal's structure and ground state.", "The gap in r²SCAN+rVV10 is typically 20 to 30% too narrow, by our tests.", "With spin–orbit coupling a gap in r²SCAN+rVV10 is usually too narrow, so it needn't be nearer the real one than the gap without."], "caution": "Some of these results are doubtful; see the notes after them.", "values": {"host_band_gap_eV": 2.15, "stable_charges": [2, 0, -2], "further_charges_may_be_stable": true, "transition_levels": [{"charges": "+2/0", "above_valence_band_eV": 0.99, "below_conduction_band_eV": 1.16}, {"charges": "0/-2", "above_valence_band_eV": 1.84, "below_conduction_band_eV": 0.31}], "formation_energy_with_fermi_level_at_valence_band_top_eV": {"+2": 0.05, "0": 2.04, "-1": 3.89, "-2": 5.72, "-3": 8.67}, "formation_energy_with_fermi_level_in_mid_gap_eV": 2.04, "growth_for_these_energies": {"favours_the_defect": "most", "chemical_potentials_from_elements_at_0_K_eV": {"Te": -1.03}, "in_equilibrium_with": ["elemental Cd", "solid CdTe from the Materials Project"]}, "opposite_growth": {"chemical_potentials_from_elements_at_0_K_eV": {"Te": -0.09}, "in_equilibrium_with": ["solid MgTe from the Materials Project", "solid MgTe₂ from the Materials Project"], "adds_to_formation_energy_eV": 0.94}}, "structure": {"cell": {"a": 7.946, "b": 13.766, "c": 7.953, "beta": 109.47}, "sites": [["Mg", "4a", 0, 0.0829, 0], ["Cd", "4a", 0.0007, 0.2493, 0.5018], ["Cd", "4a", 0.0013, 0.4166, 0.0012], ["Te", "4a", 0.3715, 0.0836, 0.1244], ["Te", "4a", 0.3776, 0.2522, 0.6251], ["Te", "4a", 0.3784, 0.4189, 0.1291]], "relaxed_in": "r²SCAN+rVV10", "starting_structure": "a calculated one from the Alexandria database"}, "ground_state": {"method": "r²SCAN+rVV10", "program": "our DFT code", "energy_above_hull_meV_per_atom": 2, "magnetic_order": "none"}, "notes_on_the_results": {"notes": ["Aligned by the mean electrostatic potential, HSE06's valence-band top lies 0.24 eV below r²SCAN+rVV10's, and its conduction-band bottom 0.13 eV above r²SCAN+rVV10's, whose gap is 1.78 eV with the supercell's settings. These values leave out spin–orbit coupling, which narrows the ground state's gap by 0.26 eV. Unless it is said below, a deep level stays put while those edges move, so its depth changes by that edge's shift.", "The level (+2/0) takes more than one electron at once (negative U), and there the charge +1 lies 0.34 eV higher with its electron self-trapped (and its self-interaction taken out). The level (0/−2) takes more than one electron at once, but there the charge −1 lies 0.02 eV higher, so near that a negative U isn't shown.", "At a charge of +2, its nearest Mg (at first 2.78 Å away) moves about 0.7 Å outwards, and its 3 nearest Cd (at first 2.82 Å away) move about 0.75 Å outwards. At a charge of 0, its nearest Mg (at first 2.78 Å away) moves about 0.15 Å outwards, and its 3 nearest Cd (at first 2.82 Å away) move by up to 0.7 Å outwards and 0.9 Å inwards. At a charge of −2, one Cd atom nearby moves 1.1 Å towards the site, and then has 2 Cd at 2.78 to 3.35 Å and 3 Te at 3.02 to 3.31 Å, while 2 other Cd atoms move 0.7 to 1.1 Å towards the site.", "These energies put the crystal 2 meV per atom above its competing phases of other formulas, which is within the functional's error, so it is taken as level with them, which narrows the chemical potentials' range or fixes them.", "The following capture's numbers are only for information, and aren't settled, since one of its two states is never stable. At a charge of +1 the defect can capture a hole from the valence-band top, which frees 1.33 eV. The atoms then move, by 14.3 amu^½ Å in mass-weighted distance, and give 1.05 eV to phonons, so the emission peaks at 0.28 eV. Of that relaxation, 0.11 eV is the correction for the cell's size, mostly for the ions' polarisation beyond it. The motion and its forces are only those within the cell. By the forces that set off that motion, the phonons' mean energy is 10 meV, and so the Huang–Rhys factor is 105. That makes the band 0.24 eV wide at half its height in the cold, and 0.55 eV at 300 K. The two states' parabolas cross 0.02 eV up, which is the classical barrier to capture without light. Any error in HSE06's gap passes into these energies. This capture is at the level (+2/+1), 1.33 eV above the valence-band top and 0.82 eV below the conduction-band bottom. That isn't among the levels above, since the state at a charge of +1 misses being stable by 0.34 eV where it comes nearest. In that state the electron traps itself. 43% of its orbital is on one Cd, with 33% in all on three Te nearby. The Cd's 3 bonds to Te, of 2.75 Å, lengthen by 0.18 Å. The Cd moves 1.20 Å relative to those neighbours.", "With the Fermi level at the valence-band top, the formation energy is 1.38 eV at a charge of +1 and 11.71 eV at −4. By these runs those charges are never stable, and in a larger cell the defect may not keep −4.", "The size correction reaches 2.0 eV, so the energy at a charge of −3 is less sure. Only the nearest neighbours are listed, so longer bonds may be left out."]}, "run_times": {"this_property": ["Our DFT code, r²SCAN single point, 2 runs (12 atoms): 16 s (3×3×3 k-mesh) and 43 s (96 k-points) on 4 vCPUs (Intel Xeon 6975P-C).", "Our DFT code, r²SCAN single point with band energies, 3 runs (12 atoms): from 18 s (3×3×3 k-mesh, bands at 5 k-points) to 40 s (3×3×3 k-mesh, bands at 80 k-points) on 4 vCPUs, summing to 88 s.", "Our DFT code, HSE06 single point (12 atoms, 3×3×3 k-mesh): 2.4 min on 16 vCPUs (AMD EPYC).", "Our DFT code, r²SCAN DFPT Γ-point phonons, permittivity and Born charges with their ground state (12 atoms, 36 k-points, 180-point k-mesh for the density and further k-points of its own for the field's response): 11 s on one H100 GPU.", "pydefect, finite-size charge corrections, 30 runs: 2 to 3 s each on 4 vCPUs, summing to 65 s.", "Its runs, timed or not, include those on the perfect crystal, and any on an element, but not those behind its hull of competing phases."]}}